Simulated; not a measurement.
{"formula": "Bi3SbTe6", "space_group": "R-3m", "property": "a dopant's or impurity's charge states, levels and formation energy", "of": {"defect": "Se on Te's site", "site": ["Te", "3a", 0, 0, 0]}, "series": ["Guests on Te's site in Bi3SbTe6 (R-3m)", "Se on Te's site in different crystals"], "results": {"r²SCAN+rVV10": {"method": {"name": "r²SCAN+rVV10 supercell at one k-point, searched from several starting structures in PBEsol, corrected for its size, and set against HSE06's band edges, with the energies of the states that are stable or nearly so from a larger supercell of 120 atoms at four k-points", "program": "VASP 6.6.1 for the supercells and the alignment of the band edges, and our DFT code for the host's permittivities, gap in HSE06 and competing phases, with our own scripts for the search, the relaxations and the size correction", "known_error": "As it's run here, against 16 measured levels of s and p elements on a site (12 in Si or Ge), this method was 0.09 eV off on average, or 7% of the gap (34% at worst), where guessing mid-gap is 31% off. That passed our mark. It gave no value for 2 more. For impurities of all sorts it missed our pass mark in Ge, since it lacked over a fifth of the levels and it often mistook the change from one guest to another: 29 levels were 24% of the gap off on average, and mostly too high. The tests of the method as it's run here weren't blind: the calculation, and our rules for which values count, were refined after results on those cases had been seen, though nothing was fitted to them. Formation energies were checked only for 8 interstitial 3d metals in Si, and were 0.43 eV (16%) from measured ones on average, and mostly too low.", "formation_energies": "They are VASP's, all raised by 0.01 eV, which is our DFT code's difference from it on single points at a charge of 0, each with its own elements. That is because VASP's PAW files here are lighter."}, "values": {"host_band_gap_in_HSE06_eV": 0.7, "stable_charges": [0], "transition_levels": [], "formation_energy_with_fermi_level_at_valence_band_top_eV": {"0": 0.1}, "formation_energy_with_fermi_level_in_mid_gap_eV": 0.1, "growth_for_these_energies": {"favours_the_defect": "most", "chemical_potentials_from_elements_at_0_K_eV": {"Se": -0.37, "Te": 0.0}, "in_equilibrium_with": ["solid Bi₂Te₃ from the Materials Project", "solid Bi₂Te₂Se from the Materials Project"]}}, "bader_charges": {"method": "Bader's partition of r²SCAN+rVV10's density in our DFT code, on VASP's structures and spins, in units of e. They are usually much smaller than formal charges.", "by_the_cell's_charge": {"0": {"guest": -0.86, "atom_that_it_replaces": -0.66, "nearest_neighbours": [{"element": "Bi", "count": 6, "mean_charge": 0.79, "in_the_perfect_crystal": 0.75}]}}}, "second_code": {"method": "Our DFT code repeated the stable states in r²SCAN+rVV10 as single points on VASP's structures and spins, with its own PAW files and its own energies of the elements. It then searched each for a lower electronic state, with the spin free and the atoms held. The structures, the band edges, any change in a larger supercell and any hydrogen-like estimate are taken from the first calculation, so those aren't checked.", "formation_energy_from_the_elements_in_mid_gap": {"VASP_eV": -0.28, "dft_eV": -0.27, "difference_as_percent": 3.5}, "search_by_charge": {"0": "It found no state more than 0.05 eV lower."}}}, "HSE06": {"method": {"name": "HSE06 supercell at one k-point, with the atoms relaxed from where r²SCAN+rVV10 left them after a search in PBEsol, and corrected for its size, with r²SCAN+rVV10's changes of energy in a larger supercell of 120 atoms at four k-points", "program": "Our DFT code, after the semilocal runs in VASP 6.6.1, with our own scripts for the search, the relaxations and the size correction", "known_error": "As it's run here, against 18 measured levels of s and p elements on a site (13 in Si or Ge), this method was 0.08 eV off on average, or 9% of the gap (36% at worst), and mostly too high, where guessing mid-gap is 32% off. That passed our mark. For impurities of all sorts it missed our pass mark in Ge, since it lacked over a fifth of the levels and it often mistook the change from one guest to another: 30 levels were 24% of the gap off on average, and mostly too high. The tests of the method as it's run here weren't blind: the calculation, and our rules for which values count, were refined after results on those cases had been seen, though nothing was fitted to them."}, "values": {"host_band_gap_eV": 0.72, "stable_charges": [0], "transition_levels": []}}, "DD-RSH-CAM": {"method": {"name": "DD-RSH-CAM supercell at one k-point, with the atoms relaxed from where r²SCAN+rVV10 left them after a search in PBEsol, and corrected for its size, with r²SCAN+rVV10's changes of energy in a larger supercell of 120 atoms at four k-points", "program": "Our DFT code, after the semilocal runs in VASP 6.6.1, with our own scripts for the search, the relaxations and the size correction", "known_error": "As it's run here, against 16 measured levels of s and p elements on a site (13 in Si or Ge), this method was 0.10 eV off on average, or 10% of the gap (42% at worst), and mostly too high, where guessing mid-gap is 31% off. That passed our mark. It gave no value for 2 more. For impurities of all sorts it missed our pass mark in Ge, since it lacked over a fifth of the levels and it often mistook the change from one guest to another: 30 levels were 23% of the gap off on average, and mostly too high. The tests of the method as it's run here weren't blind: the calculation, and our rules for which values count, were refined after results on those cases had been seen, though nothing was fitted to them."}, "values": {"host_band_gap_eV": 0.56, "stable_charges": [0], "transition_levels": []}}}, "formation_energy_from_the_elements_in_mid_gap": {"about": "The guest comes from its element at 0 K, and any atom that it replaces returns to its own, so no compound limits their chemical potentials. The Fermi level is in the middle of HSE06's gap, and each method has its own lowest charge there. The elements have r²SCAN's structures and magnetic orders in each method, but for weak moments and moves worth under 0.05 eV, and any change that r²SCAN found in a larger supercell is added in each. Unless it's noted otherwise, the r²SCAN and rev-vdW-DF2 values are VASP's, shifted by our DFT code's difference from it on single points in r²SCAN. The HSE06 value comes from the same code and supercells as its levels, with no dispersion forces. The rev-vdW-DF2 value comes from single points in VASP on r²SCAN's structures and spins, at each charge within 0.5 eV of the lowest in r²SCAN. HSE06's and rev-vdW-DF2's formation energies haven't been checked against measurements.", "r²SCAN+rVV10": {"program": "VASP, shifted towards our DFT code", "charge": 0, "energy_eV": -0.27}, "HSE06": {"program": "our DFT code", "charge": 0, "energy_eV": -0.23, "by_charge_with_fermi_level_at_valence_band_top_eV": {"0": -0.23}}, "rev-vdW-DF2": {"program": "VASP, shifted towards our DFT code", "charge": 0, "energy_eV": -0.26}, "agreement": {"on_the_sign": "they agree", "spread_eV": 0.04, "spread_as_percent_of_the_mean_size": 16}}, "explaining_quantities": {"about": "These are for the first supercell, and the charges that came out stable, except those whose energy is only an estimate. Each functional relaxes from the last one's structure, and stops once it's predicted to gain under 8 meV more (16 in r²SCAN, after its first step), so distances may be a few hundredths of an Å off its own minimum, or still the last one's. One k-point can split bonds that should be equal, by as much as 6% for a soft centre in a narrow gap, and so a splitting of that size doesn't show a real distortion. A guest's move off its site may be false too. Orbitals are Kohn–Sham ones at the supercell's one k-point, which misses the band edges, and count from that functional's own valence-band top with no correction for the cell's charge, so they aren't transition levels. The nearest atoms needn't all be bonded.", "host_band_edges_on_r²SCAN+rVV10's_structure_with_the_mean_potentials_aligned": {"r²SCAN+rVV10": {"valence_band_top_eV": 0.0, "conduction_band_bottom_eV": 0.53}, "HSE06": {"valence_band_top_eV": -0.16, "conduction_band_bottom_eV": 0.54}}, "host_static_permittivity_in_r²SCAN_principal_values": [25.4, 127.7, 127.7], "r²SCAN+rVV10": {"moments_and_shares": "within VASP's atomic spheres", "nearest_atoms_of_the_replaced_atom_Å": {"Bi": [3.25, 3.25, 3.26, 3.26, 3.26, 3.26]}, "by_charge": {"0": {"no_atom_moved_in_this_functional": true, "nearest_atoms_Å": {"Bi": [3.15, 3.17, 3.17, 3.17, 3.17, 3.18]}, "guest_off_its_site_Å": 0.0, "largest_move_of_a_host_atom_Å": 0.1, "the_cell's_moment_μB": 0, "highest_filled_orbital": {"eV": -0.42, "percent_on_the_guest": 0}, "lowest_empty_orbital": {"eV": 0.92, "percent_on_the_guest": 2}}}}, "HSE06": {"moments_and_shares": "Hirshfeld's and Voronoi's, in our DFT code", "nearest_atoms_of_the_replaced_atom_Å": {"Bi": [3.24, 3.24, 3.26, 3.26, 3.26, 3.26]}, "by_charge": {"0": {"no_atom_moved_in_this_functional": true, "nearest_atoms_Å": {"Bi": [3.14, 3.16, 3.16, 3.17, 3.17, 3.17]}, "guest_off_its_site_Å": 0.0, "largest_move_of_a_host_atom_Å": 0.1, "the_cell's_moment_μB": 0, "highest_filled_orbital": {"eV": -0.39, "percent_on_the_guest": 1}, "lowest_empty_orbital": {"eV": 1.18, "percent_on_the_guest": 2}}}}, "DD-RSH-CAM": {"moments_and_shares": "Hirshfeld's and Voronoi's, in our DFT code", "nearest_atoms_of_the_replaced_atom_Å": {"Bi": [3.25, 3.25, 3.26, 3.26, 3.26, 3.26]}, "by_charge": {"0": {"nearest_atoms_Å": {"Bi": [3.15, 3.17, 3.18, 3.18, 3.18, 3.19]}, "guest_off_its_site_Å": 0.0, "largest_move_of_a_host_atom_Å": 0.1, "the_cell's_moment_μB": 0, "highest_filled_orbital": {"eV": -0.43, "percent_on_the_guest": 1}, "lowest_empty_orbital": {"eV": 1.01, "percent_on_the_guest": 3}}}}}, "structure": {"host": {"relaxed_in": "r²SCAN+rVV10", "relaxed_by": "our DFT code", "cell": {"a": 8.738, "c": 31.27}, "sites": [["Bi", "18h", 0.1658, 0.8342, 0.7317], ["Sb", "6c", 0, 0, 0.3973], ["Te", "3a", 0, 0, 0], ["Te", "6c", 0, 0, 0.2124], ["Te", "9e", 0.5, 0, 0], ["Te", "18h", 0.162, 0.838, 0.5479]], "starting_structure": "an ordered model of a disordered alloy, made by putting other elements into a structure from the Materials Project or the Crystallography Open Database and relaxing it with the learned potential PET-OMat"}, "defect_in_r²SCAN+rVV10": {"supercell_vectors_Å": [[-4.369, -2.523, -10.423], [8.738, 5.045, -10.423], [0.0, -15.135, 0.0]], "the_16_nearest_atoms_from_the_guest_by_charge_Å": {"0": [["Bi", -2.13, -1.23, -1.97], ["Bi", 0.01, 2.48, -1.97], ["Bi", 0.0, -2.48, 1.98], ["Bi", -2.15, 1.24, 1.98], ["Bi", 2.14, 1.24, 1.99], ["Bi", 2.15, -1.24, -1.99], ["Te", -4.37, 0.0, 0.01], ["Te", -2.18, -3.79, 0.0], ["Te", 4.37, 0.0, 0.0], ["Te", 2.19, 3.79, 0.01], ["Te", -2.19, 3.8, 0.0], ["Te", 2.19, -3.79, 0.0], ["Te", -2.21, -1.28, 3.73], ["Te", 2.22, 1.28, -3.73], ["Te", -2.23, 1.28, -3.73], ["Te", -0.01, -2.58, -3.73]]}}}, "notes": {"on all the methods": ["Charges from +2 to −2 were calculated, in a supercell of 60 atoms whose images lie 11.6 Å apart. There, at one mean-value k-point, away from Γ, VASP relaxed 85 defect structures with PBEsol, and then, with r²SCAN+rVV10, the best at each charge that the defect held. A relaxation stops, often at its first step in the second functional, once it is predicted to gain under 4 meV more in the first or 8 meV in the second (16 after its first step), and that gain is counted. One that runs out of steps may have up to 50 meV left. The size correction (after Kumagai and Oba) uses a static permittivity of 25 to 128 by axis. Of the structures in PBEsol, 4 began from random distortions on the reported site, at a charge of 0. Where PBEsol left other forms near the best there, the lowest few were relaxed in r²SCAN+rVV10 too. That stage found no clearly lower state that is counted. Each of three sites of Te had its own search through the charges. The numbers here are for the site Te1, on which the defect costs least in r²SCAN+rVV10, to within 0.1 eV, in mid-gap. Of the four sites that Te has, only three were calculated.", "The levels on the other sites are only for information, and are from r²SCAN+rVV10's energies in the first supercell, counted from HSE06's valence-band top. On Te3 it costs 0.05 eV more in mid-gap, and has no level in the gap. On Te2 it costs 0.10 eV more in mid-gap, and has no level in the gap.", "An electron that might trap itself beside it wasn't sought.", "Only the nearest neighbours are listed, so longer bonds may be left out.", "An element's sites are numbered in the order in which the structure lists them.", "Every value leaves out spin–orbit coupling, which in r²SCAN+rVV10 narrows the host's gap by 0.46 eV (84%).", "The host was relaxed with its symmetry kept. On a coarser k-mesh that both codes took, VASP's gap with the supercell's PAW files differs from our DFT code's in HSE06 by −0.063 eV (−9.0%), and in DD-RSH-CAM by −0.051 eV (−9.0%). The conduction-band bottom is set by our DFT code's gap, so depths below it from VASP's cells would change by as much against VASP's own.", "DD-RSH-CAM's share of exact exchange comes from the electronic permittivity in r²SCAN, and wasn't made self-consistent. Fitted to the screening in the random-phase approximation on r²SCAN's bands, its inverse range is 1.16 Å⁻¹.", "Spin–orbit coupling closes the host's gap in r²SCAN, or nearly does, and may invert its bands, so that gap's change may understate how far the edges move.", "The search can still miss a lower structure. In 91 settled defects of a random sample, twelve further random starting structures at each charge that they held lowered the least energy at some Fermi level by over 0.1 eV in 11, in r²SCAN's first supercell. The median of those falls was 0.4 eV (17% of the gap), and the largest 1.9 eV. Counting unstable charges too, 27 of 424 states fell by over 0.1 eV. This record's values include no such further random structures.", "To scale any error here, 0.1 eV is 14% of this crystal's gap in HSE06. The tests and other runs of ours that the methods' notes cite mostly used earlier builds of the programs."], "on r²SCAN+rVV10": ["Aligned by the mean electrostatic potential, HSE06's valence-band top lies 0.16 eV below r²SCAN+rVV10's, and its conduction-band bottom level with r²SCAN+rVV10's, whose gap is 0.53 eV with the supercell's settings. Unless it is said below, a deep level stays put while those edges move, so its depth changes by that edge's shift.", "With r²SCAN+rVV10, VASP also relaxed the states that are stable or nearly so in a larger supercell, of 120 atoms whose images lie 16.9 Å apart, and corrected them likewise. That changed their energies by −0.07 eV at 0. In that cell they and the perfect crystal were last relaxed with four k-points in place of one, which by itself changed their energies by up to 0.04 eV. The results include those changes, while the structures are the first cell's. Any other charge takes the change of the nearest one that was repeated. Counting from the valence-band top, the first cell alone gave no level in the gap.", "The defect is neutral at every Fermi level, with no level in the gap. No negative state was found to be stable in the gap (though the crossing (0/−2) lies only 0.37 eV inside the conduction band).", "At a charge of 0, it has 6 Bi at 3.15 to 3.18 Å, where Te had 6 Bi at 3.25 Å.", "These energies put the crystal 1 meV per atom above its competing phases of other formulas, which is within the functional's error, so it is taken as level with them, which narrows the chemical potentials' range or fixes them.", "With the Fermi level at the valence-band top, the formation energy is 1.76 eV at a charge of +2. By these runs that charge is never stable, and in a larger cell the defect may not keep it.", "At a charge of −2, where it isn't stable, the last carriers may be the band's own, which only so small a cell holds near the defect.", "The chemical potentials rest on energies at 0 K in r²SCAN+rVV10, by our DFT code, of the elements, the host and any competing phases, each relaxed within its symmetry and searched for lower magnetic states in small cells. Those phases were picked from lists of known and predicted crystals by earlier calculations and learned potentials' estimates, so one may have been missed. Unmeasured cells that seem to be only the host with a little of the guest weren't counted.", "The formation energy depends only on the difference between the two chemical potentials, and other pairs may give the same."], "on HSE06": ["Our DFT code then relaxed the perfect cell and three of the defect's structures in HSE06, on the same lattice but without dispersion forces. The perfect cell's atoms moved by up to 0.04 Å, which gained 0.05 eV, and the defect's structures were given the same moves beforehand. The valence-band top and the gap of 0.72 eV are HSE06's by our DFT code for the crystal's own cell, whose atoms were relaxed likewise, but on a k-mesh and with its symmetry kept. That widened the gap by 0.02 eV.", "At each structure's end our DFT code searched for a lower electronic state, with the net spin free. The atoms were held in that search, so it can miss a state that is lower only once they have moved. For the states that count it found none more than 0.03 eV lower.", "With r²SCAN+rVV10, VASP also relaxed the states that are stable or nearly so in a larger supercell, of 120 atoms whose images lie 16.9 Å apart, and corrected them likewise. That changed their energies by −0.07 eV at 0. In that cell they and the perfect crystal were last relaxed with four k-points in place of one, which by itself changed their energies by up to 0.04 eV. HSE06 wasn't run in that cell, and its energies at those charges are given the same changes. Any other charge takes the change of the nearest one that was repeated.", "The defect is neutral at every Fermi level, with no level found in the gap. No positive state was found to be stable in the gap. No negative state was found to be stable in the gap (though the crossing (0/−2) lies only 0.39 eV inside the conduction band).", "Counting from the valence-band top, the study from r²SCAN+rVV10's energies, in HSE06's gap of 0.70 eV on r²SCAN's structure, has no level in the gap.", "At a charge of 0, it has 6 Bi at 3.14 to 3.17 Å, where Te had 6 Bi at 3.24 Å.", "The defect's own relaxation in HSE06 gained 0.02 eV at +2, 0.00 eV at 0 and 0.05 eV at −2."], "on DD-RSH-CAM": ["Our DFT code then relaxed the perfect cell and three of the defect's structures in DD-RSH-CAM, on the same lattice but without dispersion forces. The perfect cell's atoms moved by up to 0.02 Å, which gained 0.01 eV, and the defect's structures were given the same moves beforehand. The valence-band top and the gap of 0.56 eV are DD-RSH-CAM's by our DFT code for the crystal's own cell, whose atoms were relaxed likewise, but on a k-mesh and with its symmetry kept. That hardly changed the gap. DD-RSH-CAM's share of exact exchange falls from 100% at short range to 4% at long range, which is the inverse of the crystal's electronic permittivity, and is half way between at 0.4 Å.", "At each structure's end our DFT code searched for a lower electronic state, with the net spin free. The atoms were held in that search, so it can miss a state that is lower only once they have moved. For the states that count it found none more than 0.03 eV lower.", "With r²SCAN+rVV10, VASP also relaxed the states that are stable or nearly so in a larger supercell, of 120 atoms whose images lie 16.9 Å apart, and corrected them likewise. That changed their energies by −0.07 eV at 0. In that cell they and the perfect crystal were last relaxed with four k-points in place of one, which by itself changed their energies by up to 0.04 eV. DD-RSH-CAM wasn't run in that cell, and its energies at those charges are given the same changes. Any other charge takes the change of the nearest one that was repeated.", "The defect is neutral at every Fermi level, with no level found in the gap. No positive state was found to be stable in the gap. No negative state was found to be stable in the gap (though the crossing (0/−2) lies only 0.38 eV inside the conduction band).", "Counting from the valence-band top, the study from r²SCAN+rVV10's energies, in HSE06's gap of 0.7 eV, has no level in the gap.", "At a charge of 0, it has 6 Bi at 3.15 to 3.19 Å, where Te had 6 Bi at 3.25 Å.", "The defect's own relaxation in DD-RSH-CAM gained 0.02 eV at +2, 0.00 eV at 0 and 0.01 eV at −2."]}, "run_times": ["HSE06 single point, with a search for lower states, in our DFT code (60 atoms): 19 s on one H200.", "HSE06 relaxation, with a search for lower states, in our DFT code (60 atoms): 14 s on one H100.", "HSE06 band edges of the host in our DFT code (20 atoms): 23 s on 16 vCPUs (AMD EPYC).", "HSE06 relaxation of the host's own cell in our DFT code (20 atoms): 63 s on 8 vCPUs (AMD EPYC).", "HSE06 band edges of the host in our DFT code (20 atoms): 155 s on 8 vCPUs (Intel Xeon).", "HSE06 relaxation, with a search for lower states, in our DFT code, 3 runs (60 atoms): 397 to 529 s each on 8 vCPUs (AMD EPYC).", "DD-RSH-CAM single point, with a search for lower states, in our DFT code (60 atoms): 322 s on 8 vCPUs (AMD EPYC).", "DD-RSH-CAM relaxation, with a search for lower states, in our DFT code, 4 runs (60 atoms): 309 to 620 s each on 8 vCPUs (AMD EPYC, Intel Xeon).", "DD-RSH-CAM band edges of the host in our DFT code (20 atoms): 44 s on 16 vCPUs (AMD EPYC).", "DD-RSH-CAM relaxation of the host's own cell in our DFT code (20 atoms): 223 s on 8 vCPUs (Intel Xeon).", "DD-RSH-CAM band edges of the host in our DFT code (20 atoms): 134 s on 8 vCPUs (Intel Xeon).", "HSE06 single point of a reference in our DFT code, 2 runs (3 atoms): 17 to 22 s each on 8 vCPUs (AMD EPYC).", "r²SCAN+rVV10 single point, with a search for lower states, in our DFT code, 2 runs (60 atoms): 73 to 95 s each on 8 vCPUs (AMD EPYC, Intel Xeon).", "r²SCAN+rVV10 single point of a reference in our DFT code, 2 runs (3 atoms): 3 to 18 s each on 8 vCPUs (AMD EPYC, Intel Xeon)."]}